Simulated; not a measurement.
{"formula": "LaMg3Zn2", "space_group": "C2/m", "property": "optical response and colour of a metal", "method": {"name": "r²SCAN", "program": "dft", "known_error": "In our tests on 21 metals, its reflectance near 633 nm missed the measured one by 4 percentage points in the median, but by 19 to 28 in copper, TiN and AuAl₂, and in an earlier test by 38 in VN."}, "notes": ["The spectrum is that of independent particles, without local fields or spin–orbit coupling. The free electrons' damping isn't calculated, but taken as 0.1 eV. The transitions between bands are smeared by 0.1 eV, and their lifetimes, which would smooth peaks and dips, are left out.", "A reflectance is a flat surface's at normal incidence, and the colour is that of its mirror reflection in daylight. They and ε are means over polarisations. The film is free-standing and has that mean ε, and the sunlight is AM1.5G. The sphere is far smaller than the wavelength, and a value for a range is a mean over photon energy. The dip is the lowest clear local minimum from 390 to 750 nm, and its place is only rough.", "r²SCAN misplaces the f levels of La, so the transitions from or to them are unreliable.", "The lowest plasmon is taken as the first energy at which ε₁ rises through zero with an ε₂ under 2, or under 5 if that zero is sharp. The strongest peak of energy loss can lie far higher. Over 8 eV ε₁ often grazes zero, so the plasmon can be many eV wide, and another zero could have counted. Its energy hasn't been tested against measurement."], "structure": {"cell": {"a": 16.655, "b": 4.505, "c": 8.205, "beta": 116.62}, "sites": [["La", "4i", 0.148, 0, 0.0658], ["Mg", "4i", 0.0445, 0, 0.3712], ["Mg", "4i", 0.3144, 0, 0.5519], ["Mg", "4i", 0.4006, 0, 0.3036], ["Zn", "4i", 0.2007, 0, 0.7143], ["Zn", "4i", 0.4806, 0, 0.841]], "relaxed_in": "r²SCAN", "starting_structure": "a calculated one from the Alexandria database"}, "values": {"unscreened_plasma_energy_of_free_electrons_eV": 4.04, "least_unscreened_plasma_energy_over_polarisations_eV": 3.3, "polarisation_of_plasmon_and_onset": "in the direction in which the crystal conducts best", "lowest_plasmon_eV": 11.57, "interband_onset_eV": null, "reflectance_percent": {"450 nm": 58, "550 nm": 65, "633 nm": 63, "650 nm": 62}, "permittivity_at_633_nm": {"ε1": -8.4, "ε2": 22}, "dip_in_reflectance": {"wavelength_nm": 420, "reflectance_percent": 56}, "interband_ε2": {"0.5 eV": 86, "0.75 eV": 52, "1 eV": 33, "1.25 eV": 26, "1.5 eV": 23, "2 eV": 21, "3 eV": 11, "5 eV": 3.8}, "plasmonic_quality_−ε1/ε2_at_633_nm": 0.38, "colour_CIELAB": {"L*": 84, "a*": -2, "b*": 6, "C*": 6}, "sunlight_absorbed_by_an_opaque_piece_percent": 33, "daylight_through_a_10_nm_film_percent": 24, "width_of_hyperbolic_range_eV": 0.0, "absorption_of_a_small_sphere_in_water_um2_per_um3": {"400 to 700 nm": 19, "700 to 1350 nm": 5.2}, "mean_interband_ε2_from_800_to_2500_nm": 39}, "ground_state": {"method": "r²SCAN", "program": "dft", "energy_above_hull_meV_per_atom": 31, "magnetic_order": "none"}, "notes_on_the_results": {"notes": ["The free electrons' plasma energy is 4.04 eV (4.5 along b, 4.2 at 16° from a and 3.3 at 10° from c). The plasmon is given for light polarised in the direction in which the crystal conducts best. With the transitions between bands, the lowest plasmon lies at 11.57 eV, where that polarisation's ε₁ rises through zero and ε₂, with the free electrons' part, is 0.24.", "For light polarised in the direction in which the crystal conducts best, the ε₂ of the transitions between bands is already over 1 at 0.3 eV, the lowest energy that is looked at, so no onset is given. A clear window, in which it stays under 1 just above the plasmon, is looked for only where the plasmon lies under 5 eV.", "The absorption of a small sphere of it in water has no strong, clear peak between 0.5 and 5 eV, but rises to 135 μm² per μm³ by 5 eV. The sphere's plasmon needs ε₁ near −3.5 and a small ε₂."]}, "run_times": {"this_property": ["r²SCAN single point with independent-particle optics (12 atoms, 240 k-points, 169 bands, k·p interpolation between the k-points): 67 s on 16 vCPUs (AMD EPYC)."]}}